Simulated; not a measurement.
{"formula": "RaYb2F8", "space_group": "C2/m", "property": "electric field gradients and quadrupole couplings", "method": {"name": "r²SCAN", "program": "dft", "known_error": "In our tests on 74 crystals, none a known magnet or with a U, 83 quadrupole couplings lay typically 10% from the measured ones, but small ones can be far off, and in four salts with nearly degenerate d orbitals Fe's Mössbauer splittings were mostly 1.6 to 3 times too large."}, "notes": ["The gradients are for atoms at rest. Vzz is the tensor's principal value of largest size. A site's number counts its element's sites in the structure's order.", "Spin–orbit coupling is left out, which can move the gradients at and beside Yb. In our tests it moved some heavy elements' by next to nothing, and Bi's in Bi₂Se₃ by over half.", "We haven't compared a gradient at Ra with measurement, so the known error doesn't cover it.", "The gradients are those of the magnetic state, whose order, uneven filling of the orbitals or slight distortion can give a site a gradient or an asymmetry that the structure's symmetry forbids. Where it makes a site's atoms differ, the largest is given.", "The remaining notes are on the crystal's structure and ground state.", "One compound that might be among its lowest competing phases, Ra₄Yb₃F₁₇ (structure by analogy, space group P1, with 48 atoms in its primitive cell), went uncalculated, so the energy above the hull may be too low.", "Nearly all the compounds of Ra from which the hull is built are copies of like elements' compounds, so a missing competing phase is likelier than usual.", "r²SCAN binds trivalent Yb too weakly, by about 0.6 eV for each Yb atom beyond its usual error, and divalent YbCl₂ by 0.4, in our tests against measurement. It also puts Yb's filled 4f levels too high, which narrows the gap of a compound of divalent Yb or closes it.", "Beside the open 4f shell of trivalent Ce, Eu or Yb, the gap in r²SCAN usually opens at the 4f levels, and was 4 to 8 times too narrow in our tests on five oxides.", "With spin–orbit coupling a gap in r²SCAN is usually too narrow, so it needn't be nearer the real one than the gap without.", "r²SCAN can choose the wrong magnetic order, or give one to a crystal that really has none."], "caution": "The crystal's structure or ground state is in some doubt; see the notes after the results.", "values": {"sites": {"Ra": {"Vzz_1e21_V_per_m2": 4.54, "asymmetry": 0.18}, "Yb": {"Vzz_1e21_V_per_m2": null}, "F1": {"Vzz_1e21_V_per_m2": 4.82, "asymmetry": 0.21, "Vzz_axis": "along c"}, "F2": {"Vzz_1e21_V_per_m2": -4.61, "asymmetry": 0.76, "Vzz_axis": "at 79° to its shortest bond (to Yb)"}, "F3": {"Vzz_1e21_V_per_m2": 2.52, "asymmetry": 0.67, "Vzz_axis": "at 28° to its shortest bond (to Yb)"}}}, "structure": {"cell": {"a": 6.926, "b": 10.541, "c": 4.273, "beta": 98.36}, "sites": [["Ra", "2a", 0, 0, 0], ["Yb", "4h", 0, 0.3254, 0.5], ["F", "4g", 0, 0.2678, 0], ["F", "4i", 0.3981, 0, 0.2339], ["F", "8j", 0.1873, 0.1433, 0.5594]], "relaxed_in": "r²SCAN", "starting_structure": "a guess, made by putting other elements into another crystal's structure, with its cell estimated from like compounds, by learned potentials and a fit to DFT's volumes"}, "ground_state": {"method": "r²SCAN", "program": "dft", "energy_above_hull_meV_per_atom": 0, "magnetic_order": "ferromagnetic", "kind_of_order_is_decided_in_this_method": false}, "notes_on_the_results": {"notes": ["In 10²¹ V/m², Vzz comes out as +7.32 (asymmetry 0.19) at Yb. That isn't given as a value, since the f shell may be partly filled, and this calculation can't be relied on for which of its orbitals are filled.", "By Löwdin's projections, F1's p orbital along the axis of Vzz holds 1.84 electrons, and the two across it 1.88 each on average; F2's p orbital along the axis of Vzz holds 1.89 electrons, and the two across it 1.85 each on average; F3's p orbital along the axis of Vzz holds 1.85 electrons, and the two across it 1.88 each on average. These counts move charge from anions to cations, so they compare only between sites with like neighbours, and to about 0.03 electron. In our tests an imbalance of under 0.2 electron followed the gradient poorly.", "The remaining notes are on the crystal's structure and ground state.", "The magnetic order is undecided, since the lowest states are too close to rank with confidence."]}, "run_times": {"this_property": ["r²SCAN single point with electric field gradients (11 atoms, 288 k-points, spin-polarised): 77 s on 16 vCPUs (Intel Xeon).", "r²SCAN single point (11 atoms, 288 k-points, spin-polarised): 80 s on 16 vCPUs (Intel Xeon).", "Together these used 42 vCPU-minutes."]}}